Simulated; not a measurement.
{"formula": "ZnSeO3", "space_group": "Pnma", "property": "point defect", "of": {"defect": "Mg on Zn's site"}, "method": {"name": "r²SCAN supercell at one k-point, searched from several starting structures in PBEsol, corrected for its size, and set against HSE06's band edges", "program": "VASP 6.6.1, with our DFT code for the band edges and the permittivity, and pydefect 0.10.1 for the correction"}, "notes": ["Charges from +2 to −2 were calculated, in a supercell of 80 atoms whose images lie 10.1 Å apart. There, at one mean-value k-point, away from Γ, VASP relaxed 16 defect structures with PBEsol, and then, with r²SCAN, the best at each charge that the defect held. A relaxation stops, often at its first step in the second functional, once it is predicted to gain under 4 meV more in the first or 8 meV in the second, and that gain is counted. One that runs out of steps may have up to 50 meV left. The size correction (after Kumagai and Oba) uses a static permittivity of 10 to 21 by axis.", "O₂ is taken as no richer than at 1000 K and 1 bar, and all else is at 0 K.", "An electron that might trap itself beside it wasn't sought. Only the nearest neighbours are listed, so longer bonds may be left out. HSE06 often makes so wide a gap too narrow, by a few tenths of an eV or, in the widest, by over 2 eV, so levels may lie further from one edge or both than is given, and one just inside the true gap may be missed. The edges' error also passes into the formation energies of charged states, and of those with a shallow or localised carrier.", "The remaining notes are on the crystal's structure and ground state.", "A real form can lie above another if it is made at high pressure or temperature. DFT can also misrank two forms, as r²SCAN puts rutile above anatase, and hcp Co above bcc.", "The gap in r²SCAN is typically 20 to 30% too narrow, by our tests."], "caution": "Some of these results are doubtful; see the notes after them.", "values": {"host_band_gap_eV": 5.18, "stable_charges": [0], "transition_levels": [], "formation_energy_with_fermi_level_at_valence_band_top_eV": {"0": 0.11}, "formation_energy_with_fermi_level_in_mid_gap_eV": 0.11, "growth_for_these_energies": {"favours_the_defect": "most", "chemical_potentials_from_elements_at_0_K_eV": {"Mg": -5.24, "Zn": -2.04}, "in_equilibrium_with": ["solid MgSeO₃ (structure by analogy)"]}}, "structure": {"cell": {"a": 5.929, "b": 7.661, "c": 5.046}, "sites": [["Zn", "4a", 0, 0, 0], ["Se", "4c", 0.0271, 0.25, 0.484], ["O", "4c", 0.0743, 0.25, 0.8203], ["O", "8d", 0.1878, 0.0777, 0.3679]], "relaxed_in": "r²SCAN", "starting_structure": "a calculated one from the Materials Project"}, "ground_state": {"method": "r²SCAN", "program": "our DFT code", "energy_above_hull_meV_per_atom": 44, "magnetic_order": "none"}, "notes_on_the_results": {"notes": ["Aligned by the mean electrostatic potential, HSE06's valence-band top lies 0.59 eV below r²SCAN's, and its conduction-band bottom 0.41 eV above r²SCAN's, whose gap is 4.18 eV with the supercell's settings. Unless it is said below, a deep level stays put while those edges move, so its depth changes by that edge's shift.", "At a charge of 0, it has 6 O at 2.06 to 2.23 Å, where Zn had 6 O at 2.06 to 2.25 Å. At a charge of +1 the defect has the localised hole. 27% of its orbital is on one Se, with 48% in all on three O nearby. The Se's 3 bonds to O, of 1.73 Å, shorten by 0.05 Å.", "The following capture's numbers are only for information, and aren't settled, since the energy of one of its two charges isn't. At a charge of +1 the defect can capture an electron from the conduction-band bottom, which frees 4.69 eV. The atoms then move, by 2.6 amu^½ Å in mass-weighted distance, and give 0.90 eV to phonons, so the emission peaks at 3.79 eV. Of that relaxation, 0.32 eV is the correction for the cell's size, mostly for the ions' polarisation beyond it. The motion and its forces are only those within the cell. By the forces that set off that motion, the phonons' mean energy is 69 meV, and so the Huang–Rhys factor is 13. That makes the band 0.59 eV wide at half its height in the cold, and 0.63 eV at 300 K. The two states' parabolas cross 4.0 eV up, which is the classical barrier to capture without light. Any error in HSE06's gap passes into these energies.", "A hole traps itself beside it by 0.49 eV, and in the perfect crystal by 0.47 eV, so the defect hardly binds it, and the energy and levels at a charge of +1 aren't counted.", "These numbers aren't settled, and are only for information. With the Fermi level at the valence-band top, the formation energy came out at 0.62 eV at a charge of +2 and −0.38 eV at +1. A localised carrier's energy is from an orbital of the distorted cell without it, and moves with its band edge from r²SCAN to HSE06. Counted from the valence-band top, the runs put the level (+1/0) at 0.49 eV.", "The remaining notes are on the crystal's structure and ground state.", "The crystal lies 44 meV per atom above another structure of this formula, a measured one (COD 9017370) in space group Pbca."], "on_the_method": {"known_error": "This sort of defect wasn't checked systematically, but donors' levels deeper than 0.1 eV were 0.4 eV from measured ones on average, and anion vacancies' 0.6 eV; formation energies were 0.5 eV off for Schottky and Frenkel pairs, nearly all in halides, and a like calculation of neutral oxygen vacancies was 0.8 eV off."}}, "run_times": {"this_property": ["Our DFT code, r²SCAN single point (20 atoms, 54 k-points): 9 s on 4 vCPUs (Intel Xeon 6975P-C).", "Our DFT code, HSE06 single point with band energies (20 atoms, 24 k-points, bands at 3 k-points): 77 s on 16 vCPUs (Intel Xeon).", "Our DFT code, r²SCAN single point with band energies (20 atoms, 96 k-points, bands at 4 k-points): 12 s on 4 vCPUs (Intel Xeon).", "Our DFT code, r²SCAN DFPT Γ-point phonons, permittivity and Born charges with their ground state (20 atoms, 54 k-points, further k-points of its own for the field's response): 56 s on 16 vCPUs (AMD EPYC).", "pydefect, finite-size charge corrections, 20 runs: 2 to 4 s each on 4 vCPUs (AMD EPYC), summing to 45 s.", "Its runs, timed or not, include those on the perfect crystal, and any on an element, but not those behind its hull of competing phases."]}}